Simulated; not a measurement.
{"step": "AlHBr2* → AlHBr* + Br*", "face": "Mo(110)", "about": "Part of a network of reactions for the thermal atomic layer deposition of Mo on itself. The slab was cut from the crystal at rev-vdW-DF2's lattice (a = 3.149 Å), and is 6.7 Å thick, with its lowest 50% of atoms held. In rev-vdW-DF2's tests of this slab with Cl, CO and an adatom, a finer k-mesh than the energies' moved an energy of adsorption by up to 0.03 eV (1.5%), a wider cell (where the site was the same) by 0.02 eV (0.8%), and more held layers by 0.02 eV (0.9%), where the percentages are of those energies' mean size. ", "method": "Plane-wave PAW DFT in our DFT code. rev-vdW-DF2 made the structures and vibrations, from starts that learned potentials proposed, and r²SCAN+rVV10, optB88-vdW and RPBE are single points on those structures. optB88-vdW is close kin to rev-vdW-DF2, so their agreement shows little, and RPBE has no dispersion, so it binds large fragments too weakly. A star marks what is adsorbed. Each fragment is alone in its cell on a clean face, where a film that grows is crowded and rough. Energies are electronic, with no zero-point energy unless they say so. The slab is Mo64, with its lowest 32 atoms held, in a cell of 1.12 nm² by 25 Å, with a dipole correction. Its k-mesh is 2×2 shifted for structures and 3×3 for energies, which are extrapolated from a Gaussian smearing of 0.2 eV. Each energy had a search for lower electronic states. rev-vdW-DF2's also tested for a magnet, and the other methods have spin only where it found one. Wavenumbers are with the slab held still, so by the reduced mass the stretch of a bond to one of its atoms is too low, by up to about half where that atom is much the lighter. Reactants and products are each at their lowest found, and apart, from runs that aren't among those timed here. Free molecules and solids were relaxed in rev-vdW-DF2 too, in cells and meshes of their own, and each method has one cutoff for them and the slab. Atoms count as bonded within 1.22 times the sum of their covalent radii plus 0.1 Å, and hollows of different stacking aren't told apart.", "search": "The learned potential PET-MAD began 18 scans and 40 guesses with the bonds half made, and refined the lowest, which it also tried at 24 other places. Another learned potential climbed from 32 copies of the lowest tops. DFT tried 3 of the lowest paths, and a lower one may exist. Moves between sites and conformers are taken to be faster than the step. One calculator jumped between all these structures, which is the likely cause of any warning on its trajectory's energy.", "known_errors": ["Against 15 barriers of small molecules on Ru, Rh, Ir and NiAl, derived from measurements (three are those of functionals that match molecular beams, one of them RPBE), the mean absolute error was 0.41 eV (46% of the mean size) in rev-vdW-DF2, 0.50 (55%) in r²SCAN+rVV10, 0.35 (39%) in optB88-vdW and 0.16 (18%) in RPBE. On average rev-vdW-DF2 put the 7 from the gas 0.56 eV (77%) too low, the 5 splittings on the surface 0.29 eV (31%) too low and the 3 recombinations 0.28 eV (22%) too high. In rev-vdW-DF2, 29 differences between them of over 0.2 eV (0.87 on average) were 58% off, and 86% had the right sign. So rev-vdW-DF2 missed our pass mark (0.2 eV and 25%, with differences under 50% off and 85% right in sign). RPBE met it. Trends between faces are barely tested. No measured case had a halogen, a precursor or a large ligand, or was on Mo or a silicide.", "In all 26 whole reactions that were checked against tabulated enthalpies (of metal halides, carbonyls and RuO₄), all four methods put the way from the gaseous precursor to the film too far uphill, by a mean 1.6 to 1.9 eV a molecule (47% to 57% of the mean size). Their spread doesn't show this error, and how it's shared among the steps is unknown.", "A random 162 steps were searched again on PET-MAD alone, about three times as hard and from another seed. In rev-vdW-DF2 its top was over 0.1 eV lower (about 14% of a typical barrier) in 24, and that much higher in 11. Only 10 of the lower ones were converged saddles that lead to the products, and those were at most 0.5 eV lower.", "As a test of the program alone, VASP made r²SCAN+rVV10 single points on the same structures for 1099 steps of smaller fragments without spin. Its barriers differed from our DFT code's by a mean 0.004 eV (0.6% of their mean size), and by at most 0.03."], "outcome": "The top is a saddle that was converged on DFT's forces, with a negative curvature along its mode. DFT relaxations from its two sides gave the structures before and after it. Those could stop at 0.05 eV/Å, so either may be a shelf and no true minimum. The saddle's mode hardly changes the reacting Al–Br distance, so it's mainly another motion, such as a turn, a slide or an approach to the slab.", "top_above_the_reactants_eV": {"rev-vdW-DF2": 0.03, "r²SCAN+rVV10": -0.01, "optB88-vdW": 0.04, "RPBE": 0.08, "range": "0.09 eV, of values near zero (0.05 eV without RPBE)"}, "top_above_the_free_molecule_eV": {"rev-vdW-DF2": -2.89, "r²SCAN+rVV10": -3.24, "optB88-vdW": -2.82, "RPBE": -1.88, "range": "1.36 eV, 50% of their mean size (0.42 eV without RPBE)", "signs": "agree"}, "reaction_energy_eV": {"rev-vdW-DF2": -0.65, "r²SCAN+rVV10": -0.66, "optB88-vdW": -0.59, "RPBE": -0.4, "range": "0.26 eV, 45% of their mean size (0.07 eV without RPBE)", "signs": "agree"}, "rates": {"about": "By transition-state theory, at kT/h over the highest in free energy of the top and the two sides, with no tunnelling, diffusion or count of equivalent paths. Where two fragments meet, a constant is per site, and is to be multiplied by both coverages. The adsorbate's atoms vibrate harmonically on a rigid slab, with imaginary modes and those under 50 cm⁻¹ raised to that, which understates the entropy of what is loosely bound.", "°C": [200, 300, 400], "forward": {"rev-vdW-DF2_zero_point_change_to_the_top_eV": -0.01, "rev-vdW-DF2_prefactor_over_the_top_at_300_°C_per_s": "1.4e+12", "log10_rate_constant_per_s": {"rev-vdW-DF2": [12.0, 12.1, 12.1], "r²SCAN+rVV10": [12.4, 12.3, 12.3], "optB88-vdW": [11.9, 11.9, 12.0], "RPBE": [11.5, 11.6, 11.7], "range": [0.9, 0.7, 0.6], "range_without_RPBE": [0.5, 0.4, 0.3]}}, "backward": {"rev-vdW-DF2_zero_point_change_to_the_top_eV": 0.01, "rev-vdW-DF2_prefactor_over_the_top_at_300_°C_per_s": "2.4e+12", "log10_rate_constant_per_s": {"rev-vdW-DF2": [5.1, 6.4, 7.2], "r²SCAN+rVV10": [5.3, 6.5, 7.4], "optB88-vdW": [5.5, 6.7, 7.5], "RPBE": [7.2, 8.1, 8.7], "range": [2.1, 1.7, 1.5], "range_without_RPBE": [0.4, 0.3, 0.3]}}, "from_the_gas": {"about": "Of an ideal gas that is trapped at every collision, and then either leaves or takes this step, on 15 sites a nm².", "collisions_per_site_and_s_at_10_Pa": [5900.0, 5400.0, 4900.0], "log10_chance_per_collision": {"rev-vdW-DF2": [0.0, 0.0, 0.0], "r²SCAN+rVV10": [0.0, 0.0, 0.0], "optB88-vdW": [0.0, 0.0, 0.0], "RPBE": [0.0, 0.0, 0.0], "range": [0.0, 0.0, 0.0], "range_without_RPBE": [0.0, 0.0, 0.0]}}}, "in_rev-vdW-DF2": {"apart": {"AlHBr2*": "Al to 4 Mo; Br to 1 Mo (×2); H to 1 Mo", "AlHBr*": "Al to 3 Mo; Br to 3 Mo", "Br*": "Br to 3 Mo"}, "along_the_path": {"before": {"eV_against_the_top_on_the_structures_mesh": -0.01, "parting_Al1–Br3_Å": 2.36, "bonded": "Al to 3 Mo; Br to 1 Mo (×2); H to 1 Mo"}, "top": {"eV_against_the_top_on_the_structures_mesh": 0.0, "parting_Al1–Br3_Å": 2.39, "bonded": "Al to 3 Mo; Br to 1 Mo (×2); H to 1 Mo"}, "after": {"eV_against_the_top_on_the_structures_mesh": -0.61, "parting_Al1–Br3_Å": 4.43, "bonded": "Al to 3 Mo; Br to 3 Mo; H to 1 Mo"}}, "at_the_top": {"bonds_to_the_slab_Å": {"Al1–Mo(s)": [2.56, 2.68, 2.76], "Br2–Mo(s)": [2.98], "Br3–Mo(s)": [2.85], "H4–Mo(s)": [1.91]}, "own_bonds_Å": {"Al1–Br2": 2.37, "Al1–Br3": 2.39, "Al1–H4": 1.75}, "bader_charge_e": -0.36, "bader_charges_e": {"Al1": 1.68, "Br2": -0.71, "Br3": -0.69, "H4": -0.63}, "work_function_eV": {"clean": 4.84, "with_it": 4.6}, "d_band_centre_of_the_bonded_atoms_when_clean_eV": -0.21, "largest_move_of_a_slab_atom_Å": 0.08, "wavenumbers_cm-1": "14i 39 40 63 78 119 227 324 344 355 1076 1310", "structure_Å": "Al1 0.00 0.00 2.06; Br2 1.80 -1.22 2.99; Br3 -0.23 2.29 2.73; H4 -1.58 -0.73 1.92; Mo(s) 0.61 1.79 0.05; Mo(s) 1.55 -0.83 0.05; Mo(s) -1.30 -0.84 0.03"}}, "notes": ["No barrier was sought between the gas and its adsorbed state."], "doubts": ["Some of these results are doubtful; see the notes after them."], "notes_on_the_results": {"doubts": ["AlHBr* is 0.15 eV higher in rev-vdW-DF2 in the lowest pose found with no bond past the usual limit."]}, "run_times": ["a search for a fragment's poses with the learned potential PET-MAD (68 atoms): 271 s on 16 vCPUs (AMD EPYC).", "a search for a step's saddles with the learned potential PET-MAD (68 atoms): 946 s on 16 vCPUs (Intel Xeon).", "rev-vdW-DF2 search for a saddle and its ends in our DFT code, with the learned potential PET-MAD choosing the steps, 2 runs (68 atoms): 891 to 1,243 s each on 16 vCPUs (AMD EPYC, Intel Xeon).", "rev-vdW-DF2 relaxation of a slab in our DFT code (64 atoms): 29 s on 16 vCPUs (AMD EPYC).", "rev-vdW-DF2 single point on a slab in our DFT code, with a search for lower electronic states, 3 runs (64 to 68 atoms): 20 to 1,126 s each on 16 vCPUs (AMD EPYC, Intel Xeon).", "r²SCAN+rVV10 single point on a slab in our DFT code, with a search for lower electronic states, 2 runs (64 to 68 atoms): 165 to 166 s each on 16 vCPUs (AMD EPYC).", "optB88-vdW single point on a slab in our DFT code, with a search for lower electronic states, 2 runs (64 to 68 atoms): 41 to 57 s each on 16 vCPUs (AMD EPYC).", "RPBE single point on a slab in our DFT code, with a search for lower electronic states, 2 runs (64 to 68 atoms): 42 to 45 s each on 16 vCPUs (AMD EPYC).", "searches for saddles and their ends with a learned potential, and not DFT (68 atoms): 21 s on one shared H100.", "rev-vdW-DF2 force constants of an adsorbate by finite differences in our DFT code (68 atoms): 296 s on 16 vCPUs (AMD EPYC)."]}